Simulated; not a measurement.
{"property": "capture of carriers at a defect's level", "host": "diamond", "formula": "C", "space_group": "Fd-3m", "defect": "B on a site of C next to Sn on a site of C", "symbol": "B_C–Sn_C", "level": "(+1/0)", "series": ["Capture at the levels of B_C–Sn_C in diamond", "Capture at the (+1/0) level of B_C in diamond, alone and with a neighbouring defect", "Capture at the (+1/0) level of Sn_C in diamond, alone and with a neighbouring defect"], "method": "Every value is calculated by DFT, and not measured, in our plane-wave PAW DFT code. Each is under its method's name: the screened hybrid HSE06; DD-r²SCAN, which is r²SCAN with a share of 1/ε∞ = 0.173 of unscreened exact exchange; the middle-range hybrid HISS; or plain r²SCAN, whose gap is too narrow. The cell has 216 sites, on r²SCAN's lattice, with a shifted 2×2×2 k-mesh and smooth cutoffs centred on 390 eV (HSE06, DD-r²SCAN, HISS and r²SCAN). Each charge's start came from a search of many sites, shapes and spins in r²SCAN and HSE06, on an earlier build. HSE06 relaxed those starts. To find two states that a downhill path joins, one charge's structure is then given the other charge and relaxed. Each method relaxed both states at those spins, and followed each along the line through the minima, with closed shells kept unpolarised. Lower electronic states were searched for at both minima's structures, and not at the other points. The points take a looser SCF tolerance than the default, which moved a test's energy by under 0.2 meV. Where the carrier leaves its orbital on the defect, the difference of the two curves is extended as a straight line. Levels have Kumagai and Oba's correction (Phys. Rev. B 89, 195205), and count from that method's own band edges. Cross-sections follow Alkauskas, Yan and Van de Walle (Phys. Rev. B 90, 075202), on each method's anharmonic curves. All take HSE06's electron–phonon coupling with the bands within 26 meV of the edge, uncorrected for the cell's charge, and a point charge's Sommerfeld factor at HSE06's harmonic mean mass. That analysis is by our own code. There is no spin–orbit coupling, dispersion term, vibrational entropy or narrowing of the gap by vibrations.", "lab_check": {"result": "This kind missed most of the marks that were set before it was compared with measurements. Only its levels passed. The figures are HSE06's, mostly for Si, Ge and GaN, and no gate oxide or silicon nitride was checked.", "levels": "Passed in HSE06 and DD-r²SCAN, and missed in the other two. 55 of 57 were found, and missed by 0.13 eV on average (10% of the gap), and by up to 0.67. DD-r²SCAN's missed by 0.13, HISS's by 0.18 and r²SCAN's by 0.28. Differences within a host missed by 0.14 eV, which is 90% of their mean size, though those over 0.2 eV had the right sign in 93% of pairs. The only three in oxides (Ga₂O₃ and ZnO) were all about 0.4 eV too shallow (34 to 71% of their depth). HSE06's gaps of GaN and AlN are 8% too narrow, and the other hybrids' 5 to 16% too wide. Oxides' gaps may be further off.", "relaxation_energies": "Missed. 20 were too large by 0.17 eV on average (53% of the measured mean), as an offset and not a factor, and the other hybrids' were larger still. In GaN about 0.07 eV of that comes from how the measured ones are defined. Changes within a host were good to 28%, and those over 0.1 eV had the right sign in 96% of pairs. Ten phonon energies were 37% too low, largely as they leave out the ions beyond the cell.", "light": "Missed. All 16 energies were too low, by 0.45 eV on average (17%; DD-r²SCAN's missed by 12% and HISS's by 11%) and by up to 1.3 in ZnO, though changes over 0.2 eV within a host all had the right sign. Ten widths in GaN were within 11% on average, but their order was unreliable.", "cross_sections": "Missed badly. 30 of 44 got a value. The 16 that release under three times their relaxation energy were off by a median factor of 10, and by up to 10⁵. The other 14 were off by a median factor of about 6,000, and by up to 10¹⁰ or more, nearly all too low, as were all 7 at attractive centres.", "barriers": "Missed. The cross-sections' own had a value for only 11, which missed by 0.02 eV on average, or as much as their size. Of the 16 classical barriers on the curves, 8 were under 0.1 eV, and the rest were 0.12 to 2.3 eV. So a high barrier or a small cross-section here doesn't show that the real capture is slow."}, "known_error": "A random sample, of 69 levels of 25 defects, was repeated in HSE06 in a cell about twice as large, at one k-point. In gaps over 2 eV the levels moved by 0.3% of the gap on average, the relaxation energies by 1.5% of their mean and the barriers by 5% of theirs. In narrower gaps those were 1.3%, 7% and 27%, the last mostly in a few cases. Cross-sections typically moved under twofold, but at worst by over 10⁵ (in Ge). By the later, fuller set of those repeats, about one in nine distances between the minima, and one in seven Huang–Rhys factors, moved by 10% or more. Searching 26 crossings in all coordinates changed their barriers by about 20% of their mean, and lowered 5 by over 0.1 eV. In a small cell, VASP's HSE06 repeated 172 sums of the two relaxation energies to 0.3% of their mean in the wider gaps, and to 0.5% in the narrower. In one more it ended in another electronic state, and was 55% higher. A barrier that rests on an extended curve is rough. Searching 61 defects again, with three times the random moves, found a lower state at 7 of their 183 stable charges (4%).", "definitions": "Q is the mass-weighted distance along the straight line from the higher charge's minimum (x = 0) to the lower's (x = 1). A charge's relaxation energy is its energy at the other's structure above its own minimum. Its phonon energy is from the cell's curvature along Q about that minimum, and its Huang–Rhys factor counts the phonons in its relaxation. A barrier on the curves is the least classical energy at which the two states meet, with the carrier at its band's edge. Tunnelling or a crossing off the line can make a real activation energy far lower, and a repulsive centre's field adds to it. Marcus's is (released − λ)²/4λ, for the mean relaxation energy λ, where the two are within twofold. A capture is inverted if it releases more than the final charge's relaxation energy. Light's energies are vertical ones, between the level and that band's edge. They're given where they lie in the gap and both charges keep the carrier on the defect, and don't show that it glows. A width is at half height, for a Gaussian. It takes one vibration along the line for all those in the cell, and so is narrower than they would give wherever soft and stiff ones both take part. A cross-section is for direct capture by many phonons alone, into one final structure, and is the coefficient over √(3kT/m), with the density-of-states mass. It leaves out capture through excited or hydrogen-like states, other vibrations, Auger capture and light, so a real one can be far larger. The carrier is taken to be in its band, though many oxides trap holes by themselves. A host's atom between the sites, with an empty site beside it, has sometimes just swung aside by about 1 Å, with its bonds whole. A small v is a vacancy.", "band_gap_eV": {"HSE06": 5.29, "DD-r²SCAN": 5.59, "HISS": 6.02, "r²SCAN": 4.36}, "level_above_valence_band_eV": {"HSE06": 1.27, "DD-r²SCAN": 1.33, "HISS": 1.51, "r²SCAN": 0.8}, "distance_between_the_minima_u½Å": {"HSE06": 0.82, "DD-r²SCAN": 0.81, "HISS": 0.86, "r²SCAN": 0.73}, "longest_move_of_an_atom_Å": {"HSE06": 0.13, "DD-r²SCAN": 0.13, "HISS": 0.14, "r²SCAN": 0.12}, "states": [{"charge": 1, "net_spin_μB": 0, "structure_in_HSE06": "One B lies 0.60 Å from a 4-fold site of C, with 3 C at 1.54 Å and 1 Sn at 2.02 Å. One Sn lies on a 4-fold site of C, with 6 C at 1.90 to 2.48 Å and 1 B at 2.02 Å. Those two atoms are 2.02 Å apart.", "relaxation_energy_eV": {"HSE06": 0.42, "DD-r²SCAN": 0.42, "HISS": 0.48, "r²SCAN": 0.35}, "phonon_energy_meV": {"HSE06": 72, "DD-r²SCAN": 73, "HISS": 73, "r²SCAN": 73}, "Huang_Rhys_factor": {"HSE06": 5.9, "DD-r²SCAN": 5.8, "HISS": 6.6, "r²SCAN": 4.8}}, {"charge": 0, "net_spin_μB": 1, "structure_in_HSE06": "One B lies 0.46 Å from a 4-fold site of C, with 3 C at 1.54 Å and 1 Sn at 1.94 Å. One Sn lies on a 4-fold site of C, with 6 C at 1.89 to 2.56 Å and 1 B at 1.94 Å. Those two atoms are 1.94 Å apart.", "relaxation_energy_eV": {"HSE06": 0.46, "DD-r²SCAN": 0.46, "HISS": 0.52, "r²SCAN": 0.39}, "phonon_energy_meV": {"HSE06": 79, "DD-r²SCAN": 80, "HISS": 81, "r²SCAN": 82}, "Huang_Rhys_factor": {"HSE06": 5.9, "DD-r²SCAN": 5.8, "HISS": 6.5, "r²SCAN": 4.8}}], "electron_capture": {"reaction": "B_C–Sn_C(+1) + e⁻ → B_C–Sn_C(0)", "centre": "attractive", "energy_released_eV": {"HSE06": 4.02, "DD-r²SCAN": 4.26, "HISS": 4.51, "r²SCAN": 3.55}, "barrier_rests_on_an_extended_curve_in": "HSE06, DD-r²SCAN, HISS and r²SCAN", "barrier_on_the_curves_eV": {"HSE06": "over 2.5", "DD-r²SCAN": "over 2.5", "HISS": "over 2.5", "r²SCAN": "over 2.5"}, "Marcus's_barrier_eV": {"HSE06": "over 2.5", "DD-r²SCAN": "over 2.5", "HISS": "over 2.5", "r²SCAN": "over 2.5"}, "emitted_light_eV": {"HSE06": 3.56, "DD-r²SCAN": 3.79, "HISS": 3.98, "r²SCAN": 3.16}, "its_width_at_0_K_eV": {"HSE06": 0.44, "DD-r²SCAN": 0.44, "HISS": 0.47, "r²SCAN": 0.41}, "absorbed_light_that_frees_the_carrier_eV": {"HSE06": 4.45, "DD-r²SCAN": 4.68, "HISS": 4.99, "r²SCAN": 3.9}, "doubts_on_the_cross_section": "In HSE06 the capture releases over three times its relaxation energy, where one vibration gives far too little, and other routes usually take over. An attractive centre often captures much faster through its hydrogen-like states.", "direct_multiphonon_cross_section_at_300_K_cm²": {"HSE06": "under 1e-24", "DD-r²SCAN": "under 1e-24", "HISS": "under 1e-24", "r²SCAN": "under 1e-24"}, "in_HSE06": {"coupling_eV_per_u½Å": 0.1, "coupling_taken_at": "B_C–Sn_C(0)", "Sommerfeld_factor_at_300_K": 17.0}}, "hole_capture": {"reaction": "B_C–Sn_C(0) + h⁺ → B_C–Sn_C(+1)", "centre": "neutral", "energy_released_eV": {"HSE06": 1.27, "DD-r²SCAN": 1.33, "HISS": 1.51, "r²SCAN": 0.8}, "Marcus's_barrier_eV": {"HSE06": 0.39, "DD-r²SCAN": 0.44, "HISS": 0.5, "r²SCAN": 0.13}, "emitted_light_eV": {"HSE06": 0.85, "DD-r²SCAN": 0.91, "HISS": 1.03, "r²SCAN": 0.46}, "its_width_at_0_K_eV": {"HSE06": 0.4, "DD-r²SCAN": 0.4, "HISS": 0.43, "r²SCAN": 0.36}, "absorbed_light_that_frees_the_carrier_eV": {"HSE06": 1.74, "DD-r²SCAN": 1.79, "HISS": 2.03, "r²SCAN": 1.2}, "doubts_on_the_cross_section": "In HSE06 the capture releases over three times its relaxation energy, where one vibration gives far too little, and other routes usually take over.", "direct_multiphonon_cross_section_at_300_K_cm²": {"HSE06": 8.4e-18, "DD-r²SCAN": 3.4e-18, "HISS": 1.4e-18, "r²SCAN": 7.5e-16}, "its_range_among_the_hybrids_in_decades": 0.8, "in_HSE06": {"coupling_eV_per_u½Å": 0.09, "coupling_taken_at": "B_C–Sn_C(+1)", "Sommerfeld_factor_at_300_K": 1.0, "coefficient_at_300_K_cm³_per_s": 1.3e-10, "cross_section_cm²": {"150 K": 8.8e-18, "450 K": 1.2e-17}, "its_activation_energy_near_300_K_eV": 0.01}}, "agreement_between_methods": {"the_level_lies": {"in the gap's lower half": "HSE06, DD-r²SCAN, HISS and r²SCAN"}, "the_lower_barrier_on_the_curves_is": {"the hole's": "HSE06, DD-r²SCAN, HISS and r²SCAN"}, "the_electron's_capture_is": {"inverted": "HSE06, DD-r²SCAN, HISS and r²SCAN"}, "the_hole's_capture_is": {"inverted": "HSE06, DD-r²SCAN, HISS and r²SCAN"}, "range_of_λ_among_the_hybrids_as_percent_of_its_mean": 13}, "atoms_in_HSE06": {"orbital_that_takes_the_carrier": "By Löwdin's projections at x = 0.5 and one k-point, which can make like atoms differ, it has 34% on B1 (mostly p) and 17% on Sn1 (mostly p), and 3% on the half of the atoms that is furthest from the defect.", "bonds_and_near_distances_that_change_most_Å_from_+1_to_0": ["B1–Sn1 2.022 → 1.942", "C2–Sn1 2.477 → 2.556", "C1–Sn1 2.477 → 2.556", "C3–Sn1 2.477 → 2.556", "C2–C7 1.585 → 1.535", "C8–C1 1.585 → 1.535"], "columns": "atom | place at x = 0, in Å from the defect's middle | move to x = 1, in Å | moments at x = 0 and 1, in μB", "nearest_atoms": ["B1 | -0.58 0.58 0.58 | 0.07 -0.07 -0.07 | 0.00 0.22", "Sn1 | 0.58 -0.58 -0.58 | 0.03 -0.03 -0.03 | 0.00 0.21", "C1 | 0.71 1.17 1.17 | -0.03 0.03 0.03 | 0.00 0.05", "C2 | -1.17 1.17 -0.71 | -0.03 0.03 0.03 | 0.00 0.05", "C3 | -1.17 -0.71 1.17 | -0.03 0.03 0.03 | 0.00 0.05", "C4 | 1.71 0.45 -1.71 | 0.01 -0.01 -0.01 | 0.00 0.02", "C5 | -0.45 -1.71 -1.71 | 0.01 -0.01 -0.01 | 0.00 0.02", "C6 | 1.71 -1.71 0.45 | 0.01 -0.01 -0.01 | 0.00 0.02", "C7 | -2.06 2.06 0.25 | -0.01 0.01 -0.02 | 0.00 0.04", "C8 | -0.25 2.06 2.06 | 0.02 0.01 0.01 | 0.00 0.04"]}, "curves_in_HSE06": {"columns": "x | Q in u½Å | the cell's energy in eV above its own minimum, of B_C–Sn_C(+1) | of B_C–Sn_C(0). Brackets mark a point that the curve leaves out, as one charge's electrons are changing their state there or before it, and a dash one that wasn't obtained.", "points": ["-2.62 | -2.14 | 2.581 | (4.215)", "-1.89 | -1.55 | 1.388 | (3.080)", "-1.22 | -1.00 | 0.592 | 2.012", "-0.58 | -0.47 | 0.136 | 1.096", "0.00 | 0.00 | 0.000 | 0.464", "0.25 | 0.20 | 0.026 | 0.267", "0.50 | 0.41 | 0.105 | 0.121", "0.75 | 0.61 | 0.237 | 0.031", "1.00 | 0.82 | 0.424 | 0.000", "1.53 | 1.26 | 1.012 | 0.150", "2.06 | 1.69 | 1.856 | 0.613", "2.59 | 2.12 | 2.965 | 1.412", "3.12 | 2.56 | (4.386) | 2.611"]}, "host_crystal": {"primitive_cell_Å": ["0.0000 1.7799 -1.7799", "-1.7799 -1.7799 0.0000", "0.0000 1.7799 1.7799"], "supercell_matrix": [[-3, 0, 3], [-3, 0, -3], [-3, -6, -3]], "nearest_image_Å": 10.7, "means_over_directions_in_r²SCAN": {"optical_permittivity": 5.78, "static_permittivity": 5.78}, "masses_of_one_band_and_valley_in_HSE06": {"electron": {"density_of_states": 0.48, "harmonic_mean": 0.37}, "hole": {"density_of_states": 0.61, "harmonic_mean": 0.33}}}, "run_times": ["HSE06 relaxation and search for lower electronic states in our DFT code, 3 runs (216 atoms): 22 to 33 s each on one H100.", "HSE06 in our DFT code: both charges' relaxations, the points of both curves, and the searches for lower electronic states (216 atoms): 167 s on one H100.", "HSE06 relaxation of the perfect supercell, and band edges in the primitive cell, in our DFT code (216 atoms): 9 s on one H200.", "HSE06 electron–phonon couplings with the band edges in our DFT code (216 atoms): 106 s on one H100.", "DD-r²SCAN in our DFT code: both charges' relaxations, the points of both curves, and the searches for lower electronic states (216 atoms): 234 s on one H100.", "DD-r²SCAN relaxation of the perfect supercell, and band edges in the primitive cell, in our DFT code (216 atoms): 15 s on one H200.", "HISS in our DFT code: both charges' relaxations, the points of both curves, and the searches for lower electronic states (216 atoms): 262 s on one H100.", "HISS relaxation of the perfect supercell, and band edges in the primitive cell, in our DFT code (216 atoms): 27 s on one H200.", "r²SCAN in our DFT code: both charges' relaxations, the points of both curves, and the searches for lower electronic states (216 atoms): 1,080 s on 32 vCPUs (AMD EPYC 9755).", "r²SCAN relaxation of the perfect supercell, and band edges in the primitive cell, in our DFT code (216 atoms): 27 s on 32 vCPUs (Intel Xeon)."]}